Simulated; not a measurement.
{"formula": "Tl2HgI2F2", "space_group": "C2/m", "property": "spin–orbit splittings at the band edges", "method": {"name": "r²SCAN with spin–orbit coupling", "program": "dft", "known_error": "In our tests on 11 semiconductors with no atom heavier than tellurium, r²SCAN's split-off energies were typically 5% under the measured ones (in Carrier and Wei, arXiv:cond-mat/0403409), while its gaps are usually too narrow, and its spin splittings have had only one test against measurement (Sakano et al., arXiv:1205.3005)."}, "notes": ["The bands, and so the gap, were made self-consistent with spin–orbit coupling, with no atom moved.", "The crystal has an inversion, which with time reversal keeps every level twofold, so no band's spins are split.", "Coordinates of k are in the reciprocal axes of the conventional cell.", "The remaining notes are on the crystal's structure and ground state.", "Without spin–orbit coupling, the gap in r²SCAN+rVV10 of a halide of Tl or Pb is typically about 10% too narrow.", "With spin–orbit coupling a gap in r²SCAN+rVV10 is usually too narrow, so it needn't be nearer the real one than the gap without."], "values": {"r²SCAN_gap_without_the_coupling_eV": 1.96, "r²SCAN_gap_with_the_coupling_eV": 1.76, "valence_top_at": "zone-boundary point k = (1, 0, 0)", "conduction_bottom_at": "near k = (0, 0.4, 0)", "valence_spin_splitting_meV": 0, "valence_spin_splitting_coefficient_α_eV_Å": 0, "conduction_spin_splitting_meV": 0, "conduction_spin_splitting_coefficient_α_eV_Å": 0}, "structure": {"cell": {"a": 13.561, "b": 4.211, "c": 8.49, "beta": 126.66}, "sites": [["Tl", "4i", 0.1699, 0, 0.7464], ["Hg", "2a", 0, 0, 0], ["I", "4i", 0.4243, 0, 0.7047], ["F", "4i", 0.2017, 0, 0.0726]], "relaxed_in": "r²SCAN+rVV10", "starting_structure": "a calculated one from the Alexandria database"}, "ground_state": {"method": "r²SCAN+rVV10", "program": "dft", "energy_above_hull_meV_per_atom": 5, "magnetic_order": "none"}, "notes_on_the_results": {"notes": ["Without the coupling, neither edge is a threefold level that lies clear of the other bands, so no split-off energy is given."]}, "run_times": {"this_property": ["r²SCAN single point, 2 runs (7 atoms): 9 s (60 k-points) and 31 s (225 k-points) on 4 vCPUs (Intel Xeon).", "r²SCAN single point with band energies, 3 runs (7 atoms, 60 k-points): from 9 s (bands at 85 k-points) to 30 s (bands at 107 k-points) on 4 vCPUs, summing to 50 s.", "r²SCAN+SOC single point with band energies (7 atoms, 60 k-points, with a search for the band edges over many further k-points): 19 s on 16 vCPUs (Intel Xeon).", "Together these used 11 vCPU-minutes."]}}